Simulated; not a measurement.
{"material": "amorphous Si₅₀Ba₂₅P₂₅ oxide", "nominal_atomic_percent": {"Ba": 8.7, "O": 65.22, "P": 8.7, "Si": 17.39}, "how_its_cells_were_made": "The learned potential PET-MAD-S 1.6 cooled 6 melts of about 100 atoms (starting temperature 4000 to 4400 K) at 88 to 96 K/ps, with its pressure corrected to DFT's, to 45% of their starting temperature, and then to 300 K in a few ps. VASP, in r²SCAN+rVV10 without spin, then relaxed each glass's atoms and volume at 0 K. Springs kept the hot anions from pairing. So fast a quench leaves more disorder than a real glass has, and the composition may really crystallise or unmix.", "cell": "Number 3 of 6. One cell's values scatter about the glass's.", "atoms_in_the_cell": {"Ba": 9, "O": 65, "P": 8, "Si": 18}, "structure": {"method": "A learned potential's quench, last relaxed in r²SCAN+rVV10 by our DFT code.", "cubic_cell_side_angstrom": 11.509, "positions_angstrom": {"Ba": [[8.85, 1.58, 11.5], [4.8, 4.47, 10.9], [5.89, 6.96, 3.71], [3.06, 2.04, 6.9], [10.82, 9.09, 0.2], [2.27, 9.6, 9.19], [0.5, 5.38, 10.49], [9.78, 1.72, 5.46], [0.08, 9.34, 5.26]], "O": [[3.26, 2.55, 9.84], [1.63, 7.28, 0.62], [6.54, 3.2, 7.25], [11.36, 8.49, 8.98], [3.13, 0.09, 10.39], [6.83, 2.87, 9.99], [8.16, 2.28, 2.31], [11.09, 11.31, 9.52], [6.66, 8.05, 7.34], [7.35, 10.35, 6.81], [1.27, 7.05, 5.71], [5.29, 6.43, 0.97], [4.69, 1.58, 0.18], [2.3, 1.81, 0.61], [7.8, 5.38, 7.71], [3.45, 6.7, 4.44], [5.14, 9.94, 8.27], [10.01, 6.38, 0.63], [8.85, 8.14, 9.79], [3.83, 8.37, 11.37], [9.86, 11.16, 4.15], [6.27, 8.12, 10.52], [10.11, 6.37, 8.3], [1.84, 4.83, 4.61], [11.24, 1.79, 7.96], [3.83, 3.43, 2.14], [10.32, 3.26, 10.06], [1.28, 3.06, 2.73], [10.04, 3.93, 7.42], [5.85, 8.98, 1.47], [3.09, 8.66, 2.21], [8.07, 9.65, 0.22], [6.08, 5.45, 5.68], [4.33, 3.03, 4.62], [10.89, 4.04, 4.24], [8.04, 10.11, 2.8], [6.47, 11.45, 1.14], [8.66, 1.95, 8.32], [1.8, 9.73, 0.32], [4.43, 0.09, 6.04], [5.17, 5.19, 8.18], [10.42, 9.15, 2.85], [1.0, 2.33, 5.29], [2.84, 5.62, 9.32], [8.24, 4.86, 1.65], [9.79, 6.17, 3.12], [5.31, 1.57, 2.8], [2.77, 10.29, 4.27], [9.15, 8.59, 7.24], [7.41, 10.32, 9.4], [4.5, 8.92, 5.95], [5.06, 10.0, 3.74], [3.83, 11.18, 1.78], [1.36, 11.43, 7.66], [7.98, 7.35, 1.85], [6.27, 0.89, 8.25], [3.02, 5.49, 6.64], [7.83, 8.5, 5.11], [9.91, 11.25, 1.58], [10.49, 11.14, 6.99], [6.08, 3.93, 2.93], [2.15, 4.42, 0.5], [8.36, 4.2, 4.18], [4.07, 7.55, 8.07], [9.62, 5.87, 5.76]], "P": [[11.41, 0.18, 8.09], [2.51, 8.47, 0.74], [9.62, 10.45, 2.84], [2.39, 6.13, 5.31], [4.84, 3.0, 3.24], [7.78, 8.86, 6.53], [9.0, 6.27, 1.73], [3.26, 1.48, 10.89]], "Si": [[9.34, 5.38, 7.28], [7.12, 9.99, 1.49], [3.65, 10.03, 2.89], [3.71, 5.93, 8.06], [7.05, 2.32, 8.54], [2.29, 3.24, 1.49], [0.95, 3.52, 4.26], [6.37, 4.84, 7.08], [5.35, 7.86, 0.36], [4.24, 10.34, 5.17], [6.5, 10.84, 8.17], [9.7, 5.11, 4.34], [7.6, 9.01, 10.32], [5.09, 8.57, 7.39], [10.08, 2.77, 8.59], [7.73, 3.71, 2.74], [5.07, 0.67, 1.47], [9.94, 7.96, 8.58]]}}, "density": {"method": "The volume that VASP's r²SCAN+rVV10 gave after the learned potential's quench.", "known_error": "It was 4% from the measured density (root mean square) in 45 oxide glasses and dense films.", "g_per_cm3": 3.3}, "thermal_conductivity": {"method": "Calculated by the harmonic theory of Allen and Feldman, in r²SCAN+rVV10 without spin, by our plane-wave PAW DFT code. That relaxed the cell's atoms again at its volume, to 0.003 eV/Å, and found its force constants by perturbation theory, at 500 eV and Γ. They were interpolated to 4×4×4 wavevectors, with the long-ranged forces of the Born charges. A mode's diffusivity sums its couplings to the others by the heat flux, and we gave that sum's delta function a Gaussian's standard deviation of 1.3 meV, which is four spacings of the lower half of the modes. The modes have Bose–Einstein statistics, and the structure is frozen at every temperature. Anharmonicity, the long free paths of sound waves, any electrons' heat and a film's interfaces are left out.", "known_error": "It usually reads low, and it failed its check on films. For about 55 bulk oxide glasses at room temperature, it gave a median 0.8 of the measured value, and 0.65 to 1.1 for eight in ten. About a quarter of those were measured as diffusivities, which we multiplied by our own heat capacities. For 19 oxide and nitride films the median was 0.8 too, but that range was 0.5 to 1.6, and it predicted the changes between one laboratory's films no better than assuming none. In–Zn and In–Ga–Zn oxides read 0.45 to 0.75, and no oxide of Hf or Zr could be checked. Other temperatures are nearly unchecked, and the cold values can be much lower still, as Si₃N₄'s was at 100 K.", "cautions": ["Some of these results are doubtful; see the notes after them."], "at_300_k_w_per_m_k": 0.49, "along_x_y_and_z_at_300_k_w_per_m_k": [0.48, 0.515, 0.475], "by_temperature_w_per_m_k": {"100 K": 0.296, "150 K": 0.37, "200 K": 0.421, "250 K": 0.46, "300 K": 0.49, "400 K": 0.533, "500 K": 0.563, "600 K": 0.582}, "notes_on_the_results": {"cautions": ["In this cell, some interpolated modes away from Γ are imaginary, and are left out."]}}, "dielectric_response": {"method": "Perturbation theory in r²SCAN+rVV10 by our DFT code, on a shifted 2×2×2 mesh, with the ions' part from the harmonic modes at Γ. One soft mode can dominate that part in a cell.", "known_error": "These weren't themselves checked against measurements. In 356 oxide cells both constants were a median 2% above those of a method in VASP, whose static constant erred by about 25% against measured oxides. That one was 1.6 to 1.8 times too high for five of nine films with much La or Zr, and only 0.4 to 0.6 of the four highest measured constants, those of Nb₂O₅, SrTa₂O₆, LaLuO₃ and a bismuth borate.", "electronic_dielectric_constant": 2.48, "static_dielectric_constant": 8.49, "mean_born_charges_e": {"Ba": 2.66, "O": -1.66, "P": 3.39, "Si": 3.17}}, "run_times": ["r²SCAN+rVV10 relaxation, perturbation theory with a field and Allen–Feldman sums in our DFT code (100 atoms): 506 s on 16 vCPUs (AMD EPYC)."]}